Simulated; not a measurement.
{"film": "amorphous In–Ga–Zn oxide (In:Ga:Zn = 1:3:2)", "defect": "one H in an oxygen vacancy", "method": "Plane-wave PAW DFT in VASP 6.6.1, with the potentials In_d, Ga_d_GW, Zn, O and H, at 450 eV, in a periodic amorphous cell of about 72 metal atoms, made self-consistent at the one k-point (¼, ¼, ¼). Each run begins with a rough one in PBEsol, which in a charged cell gives a BRMIX warning, as it starts from neutral atoms. Every run is a single point at a structure that r²SCAN relaxed in our DFT code, in a cell that a learned potential had quenched. A defect's structure is a minimum from a search about one site. It needn't be the lowest there, nor its charge the stable one. The cell has one defect for about 100 O, and a uniform background cancels any charge. Its O are matched to the perfect film's by the least movement, which also names any vacant site, and a distance from the defect is from the nearest of that site and its H. r²SCAN and LAK are meta-GGAs, and HSE06 is a screened hybrid. A shift is a core electron's binding energy, as XPS sees it, less its element's mean in the perfect cell. An initial-state shift has no hole, and is that of the depth of r²SCAN's 1s level, for the metals too. A shift with the hole comes from the cost in total energy of taking an electron from one atom's O 1s, In 3d, Ga 2p or Zn 2p shell and out of the cell, while the valence electrons relax, without spin, and the atoms and the other core electrons are held. That cost less the 1s level's depth is set against its mean over eight O, or two atoms of that metal, drawn at random from the perfect cell, and the difference is added to the initial-state shift. A defect's cell is aligned with the perfect one on the levels of the half of the atoms that lie furthest from the defect. The atoms described are any hydroxyl's O, the nearest metal to any H on metal and, where electrons are trapped, the nearby metal or pair of metals whose spheres gain most s electrons in r²SCAN. Beside an H, those must also match the metals that hold the electrons in our DFT code. If that leaves no O or no metal, the most changed one is added, which is that within 4 Å whose 1s level the defect moves most, up or down. In, Ga and Zn count as bonded to O within 2.65, 2.35 and 2.5 Å, and to H within 2.45, 2.2 and 2.25, and H to O within 1.3.", "film's_making": "The film is modelled by 8 cubic, periodic and stoichiometric cells of 168 atoms, with no surface and no hydrogen of their own. A learned potential cooled each from a melt, at 10 K/ps from 1,900 to 700 K, at no pressure. r²SCAN relaxed the cells to zero pressure, though a cube keeps a shear stress of about 1 GPa, and aged them: it put a vacancy (neutral, and +2) or a proton at each O, or a hydride beside each metal atom, relaxed, undid that and relaxed again, and kept any form that was over 0.04 eV lower with no O–O or metal–metal bond. A wider search can still find lower ones. A sputtered or ALD film isn't made so, and its structure may differ.", "known_errors": "An initial-state shift can have the wrong sign beside a defect: in our first 450 or so defects, r²SCAN's hole added 0.4 to 1.0 eV at a hydroxyl, and took 0.3 to 1.0 eV from a metal with trapped electrons, 0.2 ± 0.1 from a hydride's metal and 0.1 ± 0.2 from an O beside a vacancy. Beside a charged defect that was alone, with no free carriers, the shifts would be roughly 0.2 eV higher for each positive charge and lower for each negative one, which can be 100% of them, and that isn't added. The few drawn atoms leave the zero of the shifts with a hole unsure by about 0.04 eV, or 8% of a shift of 0.5 eV. In five defects' cells, a cutoff of 600 eV or four k-points moved r²SCAN's shifts by at most 0.01 eV, or 2% of their mean size. Between gases, such shifts were within about 5% of those of PySCF with all electrons, though each metal had only two or three gases. No larger cell was tried, and no second code has repeated a film.", "lab_check": "Against hydroxyls' measured O 1s shifts in eight crystalline hydroxides and oxyhydroxides, r²SCAN's were 14% (0.16 eV) off on average, mostly too small, which passes our bar of 25%. LAK's and HSE06's were 12% off. In amorphous InGaZnO₄, ZnGa₂O₄ and ZnAl₂O₄, seven separations of O 1s from a metal's line, less the same in that metal's own oxide, were 92% (0.23 eV) off in r²SCAN, which misses that bar, though the sources themselves scatter by 0.1 to 0.3 eV. The shifts of metal–metal bonds in GaSe and InSe had the right sign and were 33% too small, but are too few for a test. No shift at a vacancy or a hydride was checked.", "series": "XPS shifts: single H atoms in oxygen vacancies in amorphous In–Ga–Zn oxide (In:Ga:Zn = 1:3:2)", "cell": {"name": "cell 1, site 145", "atoms_with_no_defect": "In12 Ga36 Zn24 O96", "side_Å": 12.82, "film's_density_g/cm³": 5.48}, "charge": "+1", "hydrogen_is": "H on metal", "metals_about_the_vacant_site_in_the_perfect_film": "Ga2Zn", "atoms_within_4_Å_of_the_defect_or_described_below,_by_their_numbers_in_this_cell,_xyz_in_Å": "the vacant site: -0.58 0.57 0.94; H 167: 0.00 0.00 0.00; Ga 39: 0.96 0.04 1.23; O 134: -1.94 1.38 1.01; Zn 52: -1.81 -0.22 -0.25; Ga 43: -1.60 0.94 2.74; O 126: 0.27 0.38 2.94; O 121: -1.15 -2.34 -0.29; O 111: 2.21 1.33 1.04; O 136: -1.79 0.26 -2.13; O 143: 1.88 -1.53 1.44; Ga 19: -1.93 3.12 0.35; O 78: -2.20 -0.77 3.09; O 160: 0.87 -1.86 -2.27; Zn 54: -0.30 -0.63 -3.21; O 79: -0.33 3.58 -0.40; O 89: 3.13 -0.46 -1.00; Ga 13: 0.26 -3.14 -1.08; O 129: -3.43 -1.24 0.37; In 7: 1.59 3.25 0.58; O 86: -1.84 2.16 4.03; O 110: 2.23 2.76 -1.37; In 10: -0.29 -1.39 4.20; Ga 29: 3.55 -1.38 0.59; Ga 41: 3.42 1.38 -1.37; Ga 14: 2.69 -1.63 -2.41", "about_this_form": ["A wider search in r²SCAN has since found a lower form at this site and charge."], "atoms": [{"line": "O 1s of atom 126", "is": "the most changed O within 4 Å", "neighbours_(and_how_many_O_each_metal_has)": "Ga at 1.88 Å (3 O), Ga at 1.96 Å (4 O), In at 2.24 Å (6 O), In at 2.43 Å (6 O)", "from_the_defect_Å": 2.19, "in_the_perfect_film": "Ga at 1.84 Å (4 O), In at 2.16 Å (5 O), In at 2.19 Å (5 O)", "moved_from_there_Å": 0.64, "initial-state_shift_in_r²SCAN_eV": 0.66, "of_which_the_change_from_the_perfect_film_eV": 0.47, "shift_with_the_hole_eV": {"r²SCAN": 0.56, "LAK": 0.59, "HSE06": 0.6}}, {"line": "Ga 2p of atom 39", "is": "the nearest metal to an H on metal", "neighbours": "O at 1.81, 1.83 and 1.88 Å; H at 1.56 Å; nearest metal Ga at 3.02 Å", "from_the_defect_Å": 1.56, "in_the_perfect_film": "O at 1.80, 1.82, 1.83 and 1.84 Å; nearest metal Ga at 3.04 Å", "moved_from_there_Å": 0.44, "initial-state_shift_in_r²SCAN_eV": 0.15, "of_which_the_change_from_the_perfect_film_eV": 0.35, "shift_with_the_hole_eV": {"r²SCAN": -0.01, "LAK": -0.01, "HSE06": -0.03}}], "other_atoms_within_4_Å": {"columns": "the atom (and its neighbours), its distance from the defect in Å, its initial-state shift in r²SCAN, and the change in that from the perfect film, in eV", "rows": ["O 134 (Ga2Zn, was Ga3) 1.59 0.22 0.23", "Zn 52 (4 O and 1 H, was 4 O) 1.84 0.34 0.28", "Ga 43 (4 O) 2.11 -0.05 0.06", "O 121 (Ga2Zn) 2.63 -0.06 -0.19", "O 111 (InGaZn) 2.78 -0.20 -0.14", "O 136 (InZn3) 2.80 0.03 0.00", "O 143 (Ga3) 2.82 0.21 -0.15", "Ga 19 (4 O) 2.95 -0.27 -0.18", "O 78 (InGa2) 3.01 0.02 -0.13", "O 160 (Ga2Zn) 3.06 0.31 -0.10", "Zn 54 (4 O) 3.28 0.20 -0.14", "O 79 (InGa2) 3.30 -0.26 -0.18", "O 89 (Ga3) 3.31 0.51 0.02", "Ga 13 (4 O) 3.32 0.15 -0.10", "O 129 (Ga3Zn) 3.43 0.25 0.06", "In 7 (6 O) 3.47 -0.78 -0.18", "O 86 (GaZn2) 3.70 -0.33 0.09", "O 110 (InGaZn) 3.80 -0.19 -0.23", "In 10 (6 O, was 5 O) 3.81 0.18 0.08", "Ga 29 (4 O) 3.86 0.14 -0.04", "Ga 41 (4 O) 3.93 -0.02 -0.03", "Ga 14 (4 O) 3.97 -0.20 -0.10"]}, "initial-state_shifts_in_r²SCAN_of_the_cell's_95_O": {"mean_change_from_the_perfect_film_of_the_13_within_4_Å_eV": -0.02, "greatest_eV": {"here": 0.76, "at_the_same_sites_in_the_perfect_film": 0.79}, "number_over_+0.8_eV": {"here": 0, "at_the_same_sites_in_the_perfect_film": 0}}, "rough_addition_to_the_shifts_beside_the_defect_if_it_were_alone,_with_no_background_or_free_carriers,_as_a_point_charge_in_the_film's_calculated_static_permittivity_eV": 0.23, "mean_seconds_for_one_hole_on_16_vCPUs,_with_the_last_two_starting_from_r²SCAN's_orbitals": {"the start in PBEsol": 243, "r²SCAN": 456, "LAK": 414, "HSE06": 2459}, "run_times": ["r²SCAN ground state, with core levels and field gradients, in VASP, 2 runs (168 atoms): 625 to 764 s each on 16 vCPUs (AMD EPYC).", "single points with a core hole in r²SCAN, then LAK, then HSE06, in VASP, 2 runs (168 atoms): 3,559 to 3,591 s each on 16 vCPUs (AMD EPYC, Intel Xeon).", "LAK ground state, with core levels and field gradients, in VASP (168 atoms): 805 s on 16 vCPUs (AMD EPYC).", "HSE06 ground state, with core levels and field gradients, in VASP (168 atoms): 3,429 s on 16 vCPUs (AMD EPYC)."]}